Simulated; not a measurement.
{"step": "CH3CHOH* → CH3CHO* + H*", "face": "Cu(111)", "about": "Part of a network of reactions for the thermal atomic layer deposition of Cu on itself. The slab was cut from the crystal at rev-vdW-DF2's lattice (a = 3.608 Å), and is 6.2 Å thick, with its lowest 50% of atoms held. In rev-vdW-DF2's tests of this slab with Cl, CO and an adatom, a finer k-mesh than the energies' moved an energy of adsorption by up to 0.02 eV (1.4%), a wider cell (where the site was the same) by 0.03 eV (2.2%), and more held layers by 0.04 eV (3.0%), where the percentages are of those energies' mean size.", "method": "Plane-wave PAW DFT in our DFT code. rev-vdW-DF2 made the structures and vibrations, from starts that learned potentials proposed, and r²SCAN+rVV10, optB88-vdW and RPBE are single points on those structures. optB88-vdW is close kin to rev-vdW-DF2, so their agreement shows little, and RPBE has no dispersion, so it binds large fragments too weakly. A star marks what is adsorbed. Each fragment is alone in its cell on a clean face, where a film that grows is crowded and rough. Energies are electronic, with no zero-point energy unless they say so. The slab is Cu64, with its lowest 32 atoms held, in a cell of 0.90 nm² by 25 Å, with a dipole correction. Its k-mesh is 2×2 shifted for structures and 4×4 shifted for energies, which are extrapolated from a Gaussian smearing of 0.2 eV. Each energy had a search for lower electronic states. rev-vdW-DF2's also tested for a magnet, and the other methods have spin only where it found one. Wavenumbers are with the slab held still, so by the reduced mass the stretch of a bond to one of its atoms is too low, by up to about half where that atom is much the lighter. Reactants and products are each at their lowest found, and apart, from runs that aren't among those timed here. Atoms count as bonded within 1.22 times the sum of their covalent radii plus 0.1 Å, and hollows of different stacking aren't told apart.", "search": "The learned potential PET-MAD began 18 scans and 40 guesses with the bonds half made, and refined the lowest, which it also tried at 24 other places. Another learned potential climbed from 32 copies of the lowest tops. DFT tried 4 of the lowest paths, and a lower one may exist. Moves between sites and conformers are taken to be faster than the step. One calculator jumped between all these structures, which is the likely cause of any warning on its trajectory's energy.", "known_errors": ["Against 15 barriers of small molecules on Ru, Rh, Ir and NiAl, derived from measurements (three are those of functionals that match molecular beams, one of them RPBE), the mean absolute error was 0.41 eV (46% of the mean size) in rev-vdW-DF2, 0.50 (55%) in r²SCAN+rVV10, 0.35 (39%) in optB88-vdW and 0.16 (18%) in RPBE. On average rev-vdW-DF2 put the 7 from the gas 0.56 eV (77%) too low, the 5 splittings on the surface 0.29 eV (31%) too low and the 3 recombinations 0.28 eV (22%) too high. In rev-vdW-DF2, 29 differences between them of over 0.2 eV (0.87 on average) were 58% off, and 86% had the right sign. So rev-vdW-DF2 missed our pass mark (0.2 eV and 25%, with differences under 50% off and 85% right in sign). RPBE met it. Trends between faces are barely tested. No measured case had a halogen, a precursor or a large ligand, or was on Mo or a silicide.", "A random 162 steps were searched again on PET-MAD alone, about three times as hard and from another seed. In rev-vdW-DF2 its top was over 0.1 eV lower (about 14% of a typical barrier) in 24, and that much higher in 11. Only 10 of the lower ones were converged saddles that lead to the products, and those were at most 0.5 eV lower.", "As a test of the program alone, VASP made r²SCAN+rVV10 single points on the same structures for 1099 steps of smaller fragments without spin. Its barriers differed from our DFT code's by a mean 0.004 eV (0.6% of their mean size), and by at most 0.03."], "outcome": "The top is a saddle that was converged on DFT's forces, with a negative curvature along its mode. DFT relaxations from its two sides gave the structures before and after it. Those could stop at 0.05 eV/Å, so either may be a shelf and no true minimum.", "top_above_the_reactants_eV": {"rev-vdW-DF2": 0.64, "r²SCAN+rVV10": 0.84, "optB88-vdW": 0.69, "RPBE": 0.36, "range": "0.48 eV, 76% of their mean size (0.20 eV without RPBE)"}, "reaction_energy_eV": {"rev-vdW-DF2": -0.31, "r²SCAN+rVV10": -0.34, "optB88-vdW": -0.31, "RPBE": -0.57, "range": "0.26 eV, 68% of their mean size (0.03 eV without RPBE)", "signs": "agree"}, "rates": {"about": "By transition-state theory, at kT/h over the highest in free energy of the top and the two sides, with no tunnelling, diffusion or count of equivalent paths. Where two fragments meet, a constant is per site, and is to be multiplied by both coverages. The adsorbate's atoms vibrate harmonically on a rigid slab, with imaginary modes and those under 50 cm⁻¹ raised to that, which understates the entropy of what is loosely bound.", "°C": [200, 300, 400], "forward": {"rev-vdW-DF2_zero_point_change_to_the_top_eV": -0.22, "rev-vdW-DF2_prefactor_over_the_top_at_300_°C_per_s": "1.7e+14", "log10_rate_constant_per_s": {"rev-vdW-DF2": [9.6, 10.5, 11.2], "r²SCAN+rVV10": [7.5, 8.8, 9.7], "optB88-vdW": [9.1, 10.1, 10.8], "RPBE": [12.6, 13.0, 13.1], "range": [5.1, 4.2, 3.4], "range_without_RPBE": [2.1, 1.7, 1.5]}}, "backward": {"rev-vdW-DF2_zero_point_change_to_the_top_eV": -0.07, "rev-vdW-DF2_prefactor_over_the_top_at_300_°C_per_s": "1.2e+13", "log10_rate_constant_per_s": {"rev-vdW-DF2": [3.6, 5.3, 6.5], "r²SCAN+rVV10": [1.2, 3.4, 4.9], "optB88-vdW": [3.1, 4.9, 6.2], "RPBE": [3.9, 5.6, 6.6], "range": [2.7, 2.2, 1.7], "range_without_RPBE": [2.4, 1.9, 1.6]}}}, "in_rev-vdW-DF2": {"apart": {"CH3CHOH*": "C to 1 Cu; O to 1 Cu", "CH3CHO*": "O to 1 Cu", "H*": "H to 3 Cu"}, "along_the_path": {"before": {"eV_against_the_top_on_the_structures_mesh": -0.6, "parting_O7–H8_Å": 0.98, "bonded": "C to 1 Cu"}, "top": {"eV_against_the_top_on_the_structures_mesh": 0.0, "parting_O7–H8_Å": 1.24, "bonded": "no bond to the slab"}, "after": {"eV_against_the_top_on_the_structures_mesh": -0.83, "parting_O7–H8_Å": 3.54, "bonded": "H to 3 Cu"}}, "at_the_top": {"bonds_to_the_slab_Å": "none, and the nearest contact is 2.00 Å", "own_bonds_Å": {"C1–H2": 1.1, "C1–H3": 1.1, "C1–H4": 1.09, "C1–C5": 1.47, "C5–H6": 1.11, "C5–O7": 1.25, "O7–H8": 1.24}, "bader_charge_e": 0.32, "bader_charges_e": {"C1": 0.01, "H2": 0.07, "H3": 0.06, "H4": 0.05, "C5": 0.82, "H6": 0.09, "O7": -1.05, "H8": 0.28}, "work_function_eV": {"clean": 5.02, "with_it": 3.55}, "largest_move_of_a_slab_atom_Å": 0.03, "wavenumbers_cm-1": "1264i 20 26 67 74 106 148 183 509 631 798 885 986 1042 1159 1310 1351 1399 1404 1595 2820 2931 2979 3063", "structure_Å": "C1 0.00 0.00 4.37; H2 0.71 0.83 4.19; H3 -0.90 0.47 4.79; H4 0.42 -0.73 5.06; C5 -0.33 -0.60 3.06; H6 -0.80 0.03 2.27; O7 -0.08 -1.80 2.80; H8 -0.25 -2.01 1.59"}}, "run_times": ["a search for a fragment's poses with the learned potential PET-MAD (72 atoms): 388 s on 16 vCPUs (AMD EPYC).", "a search for a step's saddles with the learned potential PET-MAD (72 atoms): 1,450 s on 16 vCPUs (AMD EPYC).", "rev-vdW-DF2 search for a saddle and its ends in our DFT code, with the learned potential PET-MAD choosing the steps, 2 runs (72 atoms): 535 to 927 s each on 16 vCPUs (AMD EPYC).", "rev-vdW-DF2 relaxation of a slab in our DFT code (64 atoms): 33 s on 16 vCPUs (AMD EPYC).", "rev-vdW-DF2 single point on a slab in our DFT code, with a search for lower electronic states, 3 runs (64 to 72 atoms): 22 to 346 s each on 16 vCPUs (AMD EPYC).", "r²SCAN+rVV10 single point on a slab in our DFT code, with a search for lower electronic states, 2 runs (64 to 72 atoms): 210 to 306 s each on 16 vCPUs (AMD EPYC).", "optB88-vdW single point on a slab in our DFT code, with a search for lower electronic states, 2 runs (64 to 72 atoms): 55 to 73 s each on 16 vCPUs (AMD EPYC, Intel Xeon).", "RPBE single point on a slab in our DFT code, with a search for lower electronic states, 2 runs (64 to 72 atoms): 50 to 110 s each on 16 vCPUs (AMD EPYC, Intel Xeon).", "searches for saddles and their ends with a learned potential, and not DFT (72 atoms): 10 s on one shared H100.", "rev-vdW-DF2 force constants of an adsorbate by finite differences in our DFT code, 2 runs (72 atoms): 344 to 505 s each on 16 vCPUs (AMD EPYC, Intel Xeon)."]}